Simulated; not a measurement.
{"formula": "Ag2CdGeS4", "space_group": "Pmn2_1", "property": "band gap under pressure", "method": {"name": "r²SCAN, from cells of slightly less and more volume with the shape and atoms relaxed, at 0 K", "program": "dft", "known_error": "In our tests of r²SCAN on nine mostly stiff crystals without moments, the gap's dE/d ln V was on average 1.0 eV from the measured one and its dE/dP 7 meV per GPa, though a soft crystal's error per GPa can be many times that."}, "notes": ["The remaining notes are on the crystal's structure and ground state.", "r²SCAN puts Cu's and Ag's filled d levels too high, so such a compound's gap is typically 0.6 to 1.1 eV too narrow, and can close."], "structure": {"cell": {"a": 7.785, "b": 7.102, "c": 6.654}, "sites": [["Ag", "4b", 0.2411, 0.1729, 0], ["Cd", "2a", 0, 0.3583, 0.4805], ["Ge", "2a", 0, 0.6739, 0.9847], ["S", "2a", 0, 0.3818, 0.8652], ["S", "2a", 0, 0.6802, 0.3191], ["S", "4b", 0.2318, 0.8313, 0.8779]], "relaxed_in": "r²SCAN", "starting_structure": "a calculated one from the Materials Project"}, "values": {"gap_slope_with_pressure_meV_per_GPa": 39.4, "gap_slope_with_log_volume_eV": -2.3, "least_direct_gap_slope_with_log_volume_eV": -2.3, "hydrostatic_bulk_modulus_GPa": 58.4}, "ground_state": {"method": "r²SCAN", "program": "dft", "energy_above_hull_meV_per_atom": 0, "band_gap_eV": 1.08, "magnetic_order": "none"}, "notes_on_the_results": {"notes": ["With 2% less and more volume (steps of 0.02 in ln V), and the shape and atoms relaxed, the pressure changes by +1.22 and −1.12 GPa, which is a bulk modulus of 58.4 GPa. Each 1% of volume changes a by 0.43%, b by 0.32% and c by 0.25%.", "The r²SCAN gap changes by +47 meV when squeezed and by −45 meV when stretched, so dE/d ln V is −2.30 eV and dE/dP is 39.4 meV per GPa.", "The gap stays direct, so the least direct gap has nearly the same slope."]}, "run_times": {"this_property": ["r²SCAN relaxation in a fixed cell, 6 runs (16 atoms, 120 k-points): from 38 s (4 steps) to 1.7 min (5 steps) on 16 vCPUs, summing to 5.3 min.", "r²SCAN single point with band energies, 3 runs (16 atoms, 36 k-points, bands at 46 k-points): 10 to 12 s each on 16 vCPUs (AMD EPYC), summing to 34 s.", "Together these used 94 vCPU-minutes."]}}